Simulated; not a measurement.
{"step": "CH3OH* → CH3* + OH*", "face": "PtSi(011)", "about": "Part of a network of reactions for the thermal atomic layer deposition of PtSi on itself. The slab was cut from the crystal at rev-vdW-DF2's lattice (a = 5.657, b = 3.626, c = 5.967 Å), and is 8.2 Å thick, with its lowest 50% of atoms held and Si outermost. In rev-vdW-DF2 it had the lowest surface energy of 37 endings of 9 low-index faces that aren't polar, each in its smallest cell, at chemical potentials midway between those of the film's equilibria with its two neighbouring solids. In rev-vdW-DF2's tests of this slab with Cl, CO and an adatom, a finer k-mesh than the energies' moved an energy of adsorption by up to 0.02 eV (1.4%), and more held layers by 0.11 eV (9.7%), where the percentages are of those energies' mean size.", "method": "Plane-wave PAW DFT in our DFT code. rev-vdW-DF2 made the structures and vibrations, from starts that learned potentials proposed, and r²SCAN+rVV10, optB88-vdW and RPBE are single points on those structures. optB88-vdW is close kin to rev-vdW-DF2, so their agreement shows little, and RPBE has no dispersion, so it binds large fragments too weakly. A star marks what is adsorbed. Each fragment is alone in its cell on a clean face, where a film that grows is crowded and rough. Energies are electronic, with no zero-point energy unless they say so. The slab is Pt48Si48, with its lowest 48 atoms held, in a cell of 1.58 nm² by 25 Å, with a dipole correction. Its k-mesh is 2×2 shifted for structures and 2×2 shifted for energies, which are extrapolated from a Gaussian smearing of 0.2 eV. Each energy had a search for lower electronic states. rev-vdW-DF2's also tested for a magnet, and the other methods have spin only where it found one. Wavenumbers are with the slab held still, so by the reduced mass the stretch of a bond to one of its atoms is too low, by up to about half where that atom is much the lighter. Reactants and products are each at their lowest found, and apart, from runs that aren't among those timed here. Free molecules and solids were relaxed in rev-vdW-DF2 too, in cells and meshes of their own, and each method has one cutoff for them and the slab. Atoms count as bonded within 1.22 times the sum of their covalent radii plus 0.1 Å, and hollows of different stacking aren't told apart.", "search": "The learned potential PET-MAD began 18 scans and 40 guesses with the bonds half made, and refined the lowest, which it also tried at 24 other places. Another learned potential climbed from 32 copies of the lowest tops. DFT tried 3 of the lowest paths, and a lower one may exist. Moves between sites and conformers are taken to be faster than the step. One calculator jumped between all these structures, which is the likely cause of any warning on its trajectory's energy.", "known_errors": ["Against 15 barriers of small molecules on Ru, Rh, Ir and NiAl, derived from measurements (three are those of functionals that match molecular beams, one of them RPBE), the mean absolute error was 0.41 eV (46% of the mean size) in rev-vdW-DF2, 0.50 (55%) in r²SCAN+rVV10, 0.35 (39%) in optB88-vdW and 0.16 (18%) in RPBE. On average rev-vdW-DF2 put the 7 from the gas 0.56 eV (77%) too low, the 5 splittings on the surface 0.29 eV (31%) too low and the 3 recombinations 0.28 eV (22%) too high. In rev-vdW-DF2, 29 differences between them of over 0.2 eV (0.87 on average) were 58% off, and 86% had the right sign. So rev-vdW-DF2 missed our pass mark (0.2 eV and 25%, with differences under 50% off and 85% right in sign). RPBE met it. Trends between faces are barely tested. No measured case had a halogen, a precursor or a large ligand, or was on Mo or a silicide.", "A random 162 steps were searched again on PET-MAD alone, about three times as hard and from another seed. In rev-vdW-DF2 its top was over 0.1 eV lower (about 14% of a typical barrier) in 24, and that much higher in 11. Only 10 of the lower ones were converged saddles that lead to the products, and those were at most 0.5 eV lower.", "As a test of the program alone, VASP made r²SCAN+rVV10 single points on the same structures for 1099 steps of smaller fragments without spin. Its barriers differed from our DFT code's by a mean 0.004 eV (0.6% of their mean size), and by at most 0.03."], "outcome": "The top is a saddle that was converged on DFT's forces, with a negative curvature along its mode. DFT relaxations from its two sides gave the structures before and after it. Those could stop at 0.05 eV/Å, so either may be a shelf and no true minimum.", "top_above_the_reactants_eV": {"rev-vdW-DF2": 0.8, "r²SCAN+rVV10": 0.79, "optB88-vdW": 0.73, "RPBE": 0.75, "range": "0.07 eV, 9% of their mean size (0.07 eV without RPBE)"}, "top_above_the_free_molecule_eV": {"rev-vdW-DF2": -0.01, "r²SCAN+rVV10": -0.24, "optB88-vdW": -0.08, "RPBE": 0.5, "range": "0.74 eV, 357% of their mean size (0.23 eV without RPBE)", "signs": "differ, but only by RPBE's"}, "reaction_energy_eV": {"rev-vdW-DF2": -2.4, "r²SCAN+rVV10": -2.68, "optB88-vdW": -2.43, "RPBE": -2.53, "range": "0.28 eV, 11% of their mean size (0.28 eV without RPBE)", "signs": "agree"}, "rates": {"about": "By transition-state theory, at kT/h over the highest in free energy of the top and the two sides, with no tunnelling, diffusion or count of equivalent paths. Where two fragments meet, a constant is per site, and is to be multiplied by both coverages. The adsorbate's atoms vibrate harmonically on a rigid slab, with imaginary modes and those under 50 cm⁻¹ raised to that, which understates the entropy of what is loosely bound.", "°C": [200, 300, 400], "forward": {"rev-vdW-DF2_zero_point_change_to_the_top_eV": -0.15, "rev-vdW-DF2_prefactor_over_the_top_at_300_°C_per_s": "1.7e+13", "log10_rate_constant_per_s": {"rev-vdW-DF2": [6.2, 7.5, 8.5], "r²SCAN+rVV10": [6.3, 7.6, 8.5], "optB88-vdW": [6.9, 8.1, 9.0], "RPBE": [6.7, 7.9, 8.8], "range": [0.7, 0.6, 0.5], "range_without_RPBE": [0.7, 0.6, 0.5]}}, "backward": {"rev-vdW-DF2_zero_point_change_to_the_top_eV": -0.04, "rev-vdW-DF2_prefactor_over_the_top_at_300_°C_per_s": "1.4e+13", "log10_rate_constant_per_s": {"rev-vdW-DF2": [-20.6, -14.6, -10.5], "r²SCAN+rVV10": [-23.4, -17.0, -12.5], "optB88-vdW": [-20.2, -14.3, -10.2], "RPBE": [-21.4, -15.3, -11.1], "range": [3.2, 2.7, 2.3], "range_without_RPBE": [3.2, 2.7, 2.3]}}, "from_the_gas": {"about": "Of an ideal gas that is trapped at every collision, and then either leaves or takes this step, on 15 sites a nm².", "collisions_per_site_and_s_at_10_Pa": [14000.0, 13000.0, 12000.0], "log10_chance_per_collision": {"rev-vdW-DF2": [-2.3, -2.3, -2.2], "r²SCAN+rVV10": [-0.2, -0.4, -0.6], "optB88-vdW": [-1.5, -1.6, -1.7], "RPBE": [-7.7, -6.7, -6.0], "range": [7.5, 6.3, 5.4], "range_without_RPBE": [2.1, 1.9, 1.6]}}}, "in_rev-vdW-DF2": {"apart": {"CH3OH*": "O to 1 Si", "CH3*": "C to 1 Si", "OH*": "O to 1 Si"}, "along_the_path": {"before": {"eV_against_the_top_on_the_structures_mesh": -0.78, "parting_C1–O5_Å": 1.48, "bonded": "O to 1 Si"}, "top": {"eV_against_the_top_on_the_structures_mesh": 0.0, "parting_C1–O5_Å": 2.08, "bonded": "O to 1 Si"}, "after": {"eV_against_the_top_on_the_structures_mesh": -3.18, "parting_C1–O5_Å": 5.79, "bonded": "C to 1 Si; O to 1 Si"}}, "at_the_top": {"bonds_to_the_slab_Å": {"O5–Si(s)": [1.72]}, "own_bonds_Å": {"C1–H2": 1.09, "C1–H3": 1.09, "C1–H4": 1.09, "O5–H6": 0.98}, "bader_charge_e": -0.43, "bader_charges_e": {"C1": 0.03, "H2": 0.08, "H3": 0.08, "H4": 0.07, "O5": -1.26, "H6": 0.57}, "work_function_eV": {"clean": 5.07, "with_it": 4.56}, "moment_of_the_cell_μB": 0.42, "largest_move_of_a_slab_atom_Å": 0.12, "wavenumbers_cm-1": "386i 62 85 119 136 153 413 485 612 648 909 946 1359 1368 3008 3187 3194 3584", "structure_Å": "C1 0.00 0.00 2.35; H2 -0.04 -0.98 1.87; H3 0.62 0.77 1.89; H4 -0.26 0.09 3.40; O5 -1.77 0.78 1.58; H6 -2.46 0.22 1.99; Si(s) -2.01 0.94 -0.12"}}, "notes": ["No barrier was sought between the gas and its adsorbed state."], "run_times": ["a search for a fragment's poses with the learned potential PET-MAD (102 atoms): 312 s on 16 vCPUs (AMD EPYC).", "a search for a step's saddles with the learned potential PET-MAD (102 atoms): 1,900 s on 16 vCPUs (Intel Xeon).", "rev-vdW-DF2 search for a saddle and its ends in our DFT code, with the learned potential PET-MAD choosing the steps, 3 runs (102 atoms): 924 to 2,009 s each on 16 vCPUs (AMD EPYC).", "rev-vdW-DF2 relaxation of a slab in our DFT code (96 atoms): 43 s on 16 vCPUs (AMD EPYC).", "rev-vdW-DF2 single point on a slab in our DFT code, with a search for lower electronic states, 4 runs (96 to 102 atoms): 25 to 613 s each on 16 vCPUs (AMD EPYC, Intel Xeon).", "r²SCAN+rVV10 single point on a slab in our DFT code, with a search for lower electronic states, 3 runs (96 to 102 atoms): 137 to 530 s each on 16 vCPUs (AMD EPYC, Intel Xeon).", "optB88-vdW single point on a slab in our DFT code, with a search for lower electronic states, 3 runs (96 to 102 atoms): 42 to 994 s each on 16 vCPUs (AMD EPYC, Intel Xeon).", "RPBE single point on a slab in our DFT code, with a search for lower electronic states, 3 runs (96 to 102 atoms): 25 to 195 s each on 16 vCPUs (AMD EPYC).", "searches for saddles and their ends with a learned potential, and not DFT (102 atoms): 19 s on one shared H100.", "rev-vdW-DF2 force constants of an adsorbate by finite differences in our DFT code, 2 runs (102 atoms): 1,683 to 3,491 s each on 16 vCPUs (Intel Xeon)."]}